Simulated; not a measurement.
{"what": "The passage of one Cr atom through monolayer 1T-PtS₂ with two S vacancies, one in each face and as close as they can be.", "series": ["Metals through monolayer 1T-PtS₂ with two S vacancies, one in each face and as close as they can be (the metal changes)", "Cr through openings in monolayer 1T-PtS₂ (the opening changes)", "Cr through sheets with two chalcogen vacancies, one in each face and as close as they can be (the sheet changes)"], "method": "Plane-wave PAW DFT in our DFT code, with a smooth cutoff about 570 eV, Gaussian smearing of 0.01 eV, a dipole correction and a search for lower electronic states at each minimum and top. Structures, and every value that names no other method, are from r²SCAN+rVV10 on Γ alone, at its own lattice constant. The values of HSE06+rVV10, rev-vdW-DF2, RPBE are single points at those structures, and not their own minima or saddles. HSE06's rVV10 has our DFT code's own fitted damping. RPBE has no dispersion. Each value under energies includes the change that r²SCAN+rVV10 gave on a Γ-centred 3×3 k-mesh. The periodic cell is neutral, with one guest, and the sheet free-standing, with no substrate, metal film or field. Energies are static, with no zero-point or thermal terms, and with collinear spin and no spin–orbit coupling.", "search": "The learned potential PET-MAD-S 1.6 proposed the structures: it dropped the atom on up to ten spots of each face (or of one, where they're alike) and put it at 16 random places in the sheet, all within 3.3 Å of the defect's middle, and relaxed 14 ways through, of which 3 had their minima relaxed in DFT. The minima and tops given here were then relaxed in r²SCAN+rVV10, with every atom free and the cell fixed, the tops by a climbing elastic band. The atom was also dropped into the widest channel in r²SCAN+rVV10 itself. The path is the lowest over all those hops, which may be joined through copies by symmetry. Hops that looked far lower than the highest weren't climbed. No path was tried on which the atom stays behind in place of one of the sheet's, so a lower route may exist.", "lab_check": "The barriers are unchecked, as we found no measured one for a metal's passage through a known opening. Against related measurements, mostly on supported sheets or bulk crystals, r²SCAN+rVV10 missed two of our marks. Taking a top under the free atom's energy plus 0.3 eV as passable, it gave 4 of 5 reported outcomes (3 of them inferred with DFT's help), but not the only one that was blocked, Au at bilayer silica. For K on graphene it gave a binding 46% (0.46 eV) stronger, and a height just over 7% lower, than those on graphite, against marks of 25% and 7%. It met our marks on 6 bond lengths in graphene's holes (1.2% off on average; 4 are EXAFS fits of N-doped carbon powders) and on adatoms' sites and magnetism (5 of 6 right, but not Co's site).", "known_errors": "The search can miss a lower path or minimum. A second one, with other random starts and twice the effort, moved 5 of 58 random cases' barriers by over 0.1 eV: one down by 0.4 eV (53%), and four up by 8 to 14%. Another learned potential led DFT to a barrier over 0.1 eV lower in 2 of 27 (by 4 to 5%), and to such a deeper minimum in 1 of 28 (by 7% of its binding). Cells about twice as large moved 10 barriers by 0.05 eV on average (1.5% of their mean, but 45% of the smallest), and their binding energies by up to 7%, though the cases that depend most on the k-mesh weren't among them. In 4 cases VASP, on the same structures, differed by up to 0.02 eV in the barrier (at most 8%) and up to 0.13 eV in the binding energy (29% of that one).", "definitions": "A minimum counts if the guest has pulled none of the sheet's atoms from its place and lies within 4.1 Å of the defect's axis, or else only where no other was found. A landing is the lowest such one that an atom dropped from that side relaxed into, which can lie within the sheet, or at which the proposed paths stopped at over 1.8 Å from the middle on that side, if the way from there has the same top. A barrier is the path's top over that landing, so it leaves out the energy to get away again afterwards. The binding energy is the free atom's and the empty sheet's, less that of the deepest minimum that counts, which needn't lie on the path. A height is over the sheet's middle plane, as that lies about the atom. The solid metal is antiferromagnetic bcc Cr.", "doubts": ["Some of these results are doubtful; see the notes after them."], "empty_sheet": {"cell": "Pt16S30", "unstrained_lattice_constant_A": 3.524, "faces_are_alike": true, "widest_straight_channel_radius_to_the_nuclei_A": 1.9, "cell_moment_muB": {"r²SCAN+rVV10": 0.0, "HSE06+rVV10": 0.0, "rev-vdW-DF2": 0.0, "RPBE": 0.0}, "highest_filled_and_lowest_empty_level_from_the_upper_vacuum_eV": {"r²SCAN+rVV10": [-6.14, -5.29], "HSE06+rVV10": [-6.33, -5.17]}, "about": "This is the lowest form that was found from starts near the plain cut. One whose atoms have hopped to other sites could be lower.", "largest_move_as_the_opening_relaxed_A": 0.17}, "free_atom_moment_muB": {"r²SCAN+rVV10": 6.0, "HSE06+rVV10": 6.0, "rev-vdW-DF2": 6.0, "RPBE": 6.0}, "outcome": "A trap lies on the path, out of which the atom has to climb about 1.6 eV in r²SCAN+rVV10, more than the barrier from above. The highest hop stays outside the sheet, on one face, so the crossing itself is easier than the barrier. In r²SCAN+rVV10 the opening holds the atom 1.7 eV more tightly than the perfect sheet does, so getting away costs more than passing.", "energies": {"barrier_from_above_eV": {"r²SCAN+rVV10": 0.36, "HSE06+rVV10": 0.4, "rev-vdW-DF2": 0.34, "RPBE": 0.28}, "binding_energy_eV": {"r²SCAN+rVV10": 3.65, "HSE06+rVV10": 3.05, "rev-vdW-DF2": 3.87, "RPBE": 3.12}, "top_over_the_free_atom_eV": {"r²SCAN+rVV10": -3.1, "HSE06+rVV10": -3.01, "rev-vdW-DF2": -2.98, "RPBE": -2.35}, "top_over_the_deepest_minimum_eV": {"r²SCAN+rVV10": 0.56, "HSE06+rVV10": 0.04, "rev-vdW-DF2": 0.89, "RPBE": 0.77}, "deepest_minimum_over_the_solid_metal_eV": {"r²SCAN+rVV10": 0.1}, "top_over_the_solid_metal_eV": {"r²SCAN+rVV10": 0.65}, "deepest_minimum_over_an_adatom_on_the_perfect_sheet_eV": {"r²SCAN+rVV10": -1.74, "HSE06+rVV10": -1.38, "rev-vdW-DF2": -1.99, "RPBE": -1.78}, "top_over_an_adatom_on_the_perfect_sheet_eV": {"r²SCAN+rVV10": -1.18, "HSE06+rVV10": -1.34, "rev-vdW-DF2": -1.1, "RPBE": -1.01}}, "agreement": {"barrier_from_above": "The 4 functionals span 0.12 eV (33% of r²SCAN+rVV10's value), and agree on the sign.", "binding_energy": "The 4 functionals span 0.82 eV (22% of r²SCAN+rVV10's value), and agree on the sign.", "top_over_the_free_atom": "The 4 functionals span 0.75 eV (24% of r²SCAN+rVV10's value), and agree on the sign."}, "landing_from_above": {"height_A": 1.59, "nearest_neighbours_A": {"Pt": [2.51, 2.52, 2.61]}, "guest_hirshfeld_moment_muB": 3.98, "guest_bader_charge_e": 0.96, "largest_move_of_a_sheet_atom_A": 0.2, "cell_moment_muB": {"r²SCAN+rVV10": 4.0, "HSE06+rVV10": 4.0, "rev-vdW-DF2": 4.0, "RPBE": 4.0}, "highest_filled_and_lowest_empty_level_from_the_upper_vacuum_eV": {"r²SCAN+rVV10": [-5.68, -5.27], "HSE06+rVV10": [-5.98, -5.12]}}, "deepest_minimum": {"height_A": -0.81, "nearest_neighbours_A": {"S": [2.21, 2.23, 2.24, 2.52], "Pt": [2.55, 2.57, 2.66]}, "guest_hirshfeld_moment_muB": 2.4, "guest_bader_charge_e": 1.28, "sheet_bonds_opened": ["Pt–S from 2.41 to 3.46 Å", "Pt–S from 2.41 to 3.21 Å", "Pt–S from 2.41 to 3.49 Å"], "sheet_bonds_made": ["Pt–Pt from 3.18 to 2.69 Å", "Pt–Pt from 3.39 to 2.77 Å"], "largest_move_of_a_sheet_atom_A": 0.94, "cell_moment_muB": {"r²SCAN+rVV10": 2.0, "HSE06+rVV10": 2.0, "rev-vdW-DF2": 2.0, "RPBE": 2.0}, "highest_filled_and_lowest_empty_level_from_the_upper_vacuum_eV": {"r²SCAN+rVV10": [-5.85, -5.46], "HSE06+rVV10": [-6.11, -5.42]}}, "top_of_the_path": {"height_A": 1.6, "nearest_neighbours_A": {"Pt": [2.44, 2.66, 2.76]}, "guest_hirshfeld_moment_muB": 4.07, "guest_bader_charge_e": 1.0, "sheet_bonds_opened": ["Pt–S from 2.41 to 3.08 Å"], "largest_move_of_a_sheet_atom_A": 0.5, "cell_moment_muB": {"r²SCAN+rVV10": 4.0, "HSE06+rVV10": 4.0, "rev-vdW-DF2": 4.0, "RPBE": 4.0}, "highest_filled_and_lowest_empty_level_from_the_upper_vacuum_eV": {"r²SCAN+rVV10": [-5.62, -5.18], "HSE06+rVV10": [-5.99, -5.06]}, "energy_of_bending_the_sheet_alone_eV": 1.05}, "lower_minimum_with_an_atom_of_the_sheet_out_of_its_place": {"under_the_deepest_that_counts_eV": 0.92, "height_A": -0.2, "from_the_axis_A": 1.97, "nearest_neighbours_A": {"S": [2.3, 2.37, 2.37, 2.38], "Pt": [2.45]}, "sheet_bonds_opened": ["Pt–S from 2.41 to 3.39 Å", "Pt–S from 2.41 to 4.82 Å", "Pt–S from 2.35 to 3.34 Å", "Pt–S from 2.35 to 3.27 Å"], "sheet_bonds_made": ["Pt–Pt from 3.18 to 2.52 Å", "Pt–Pt from 3.39 to 2.55 Å"]}, "path": {"about": "From above to below, in r²SCAN+rVV10, without the finer mesh. Energies count from the landing from above, and the images' include the smearing's entropy.", "steps": [{"minimum_eV": 0.0, "height_A": 1.59, "nearest_neighbours_A": {"Pt": [2.51, 2.52, 2.61]}}, {"hop": "climbed", "top_eV": 0.51, "images_height_A": [1.59, 1.62, 1.6, 1.53, 1.54], "images_eV": [0.0, 0.17, 0.51, 0.2, 0.14], "images_cell_moment_muB": [4.0, 4.0, 4.0, 4.0, 2.0]}, {"minimum_eV": 0.14, "height_A": 1.54, "nearest_neighbours_A": {"S": [2.3, 2.33], "Pt": [2.31]}}, {"hop": "climbed", "top_eV": 0.17, "images_height_A": [1.54, 1.26, 0.52, 0.25, 0.22, 0.23, 0.2], "images_eV": [0.14, 0.17, -0.93, -1.06, -0.34, -0.45, -1.13], "images_cell_moment_muB": [2.0, 2.0, 4.0, 4.0, 2.0, 2.0, 4.0], "its_dips_relaxed": [{"minimum_eV": -1.13, "height_A": 0.2, "nearest_neighbours_A": {"S": [2.3, 2.37, 2.37, 2.38], "Pt": [2.45]}}]}, {"minimum_eV": -1.13, "height_A": 0.2, "nearest_neighbours_A": {"S": [2.3, 2.37, 2.37, 2.38], "Pt": [2.45]}}, {"hop": "climbed", "top_eV": 0.33, "images_height_A": [0.2, 0.37, 0.23, 0.16, -0.19, -0.45, -0.99, -1.23], "images_eV": [-1.13, -0.53, -0.38, -0.2, -0.99, -0.96, 0.33, 0.07], "images_cell_moment_muB": [4.0, 4.0, 2.0, 2.0, 2.0, 2.0, 4.0, 4.0], "its_dips_relaxed": [{"minimum_eV": -1.13, "height_A": -0.2, "nearest_neighbours_A": {"S": [2.3, 2.37, 2.37, 2.38], "Pt": [2.45]}}]}, {"minimum_eV": 0.07, "height_A": -1.23, "nearest_neighbours_A": {"S": [2.31, 2.4, 2.59], "Pt": [2.58, 2.62, 2.87]}}, {"hop": "climbed", "top_eV": 0.32, "images_height_A": [-1.23, -1.15, -1.06, -1.07, -0.96, -0.68, -0.42, -0.2], "images_eV": [0.07, 0.16, 0.31, 0.32, 0.1, -0.39, -1.04, -1.13], "images_cell_moment_muB": [4.0, 4.0, 2.0, 2.0, 2.0, 4.0, 4.0, 4.0]}, {"minimum_eV": -1.13, "height_A": -0.2, "nearest_neighbours_A": {"S": [2.3, 2.37, 2.37, 2.38], "Pt": [2.45]}}, {"hop": "climbed", "top_eV": 0.17, "images_height_A": [-0.2, -0.36, -0.62, -0.92, -1.26, -1.54], "images_eV": [-1.13, -1.07, -0.71, 0.02, 0.17, 0.14], "images_cell_moment_muB": [4.0, 4.0, 4.0, 2.0, 2.0, 2.0]}, {"minimum_eV": 0.14, "height_A": -1.54, "nearest_neighbours_A": {"S": [2.3, 2.33], "Pt": [2.31]}}, {"hop": "a copy of another by symmetry", "top_eV": 0.51, "images_height_A": [-1.54, -1.53, -1.6, -1.62, -1.59], "images_eV": [0.14, 0.2, 0.51, 0.17, 0.0], "images_cell_moment_muB": [2.0, 4.0, 4.0, 4.0, 4.0]}, {"minimum_eV": 0.0, "height_A": -1.59, "nearest_neighbours_A": {"Pt": [2.51, 2.52, 2.61]}}], "crosses_this_far_from_the_axis_A": 2.6, "higher_paths_tops_eV": [0.71, 1.03, 1.54]}, "structures": {"about": "Cartesian positions in Å, from r²SCAN+rVV10, of the guest and of 24 of the sheet's atoms about its way.", "cell": [[14.094, 0.0, 0.0], [-7.047, 12.206, 0.0], [0.0, 0.0, 16.0]], "empty": ["Pt -0.80 1.38 0.00", "Pt -2.62 4.54 0.00", "S -0.84 3.47 1.19", "S -2.58 2.47 -1.19", "Pt 0.80 -1.38 0.00", "S 2.58 -2.47 1.19", "S 0.84 -3.47 -1.19", "Pt 2.59 1.50 -0.08", "S 4.33 0.50 1.22", "S 2.55 -0.49 -1.29", "Pt 0.87 4.53 -0.05", "S 2.60 3.50 1.22", "S 0.85 2.45 -1.29", "S -0.89 5.57 -1.29", "Pt 4.35 -1.51 -0.05", "S 4.42 2.55 -1.22", "Pt -4.35 1.51 0.05", "S -2.55 0.49 1.29", "S -4.33 -0.50 -1.22", "S -4.38 3.56 1.29", "Pt -0.87 -4.53 0.05", "Pt -2.59 -1.50 0.08", "S -0.85 -2.45 1.29", "S -2.60 -3.50 -1.22"], "landing_from_above": ["Cr 0.90 0.52 1.59", "Pt -0.86 1.46 0.06", "Pt -2.64 4.55 -0.01", "S -0.87 3.54 1.21", "S -2.72 2.55 -1.30", "Pt 0.84 -1.47 0.06", "S 2.63 -2.52 1.21", "S 0.84 -3.63 -1.30", "Pt 2.64 1.52 -0.06", "S 4.36 0.49 1.24", "S 2.55 -0.50 -1.24", "Pt 0.87 4.55 -0.04", "S 2.61 3.53 1.24", "S 0.84 2.46 -1.24", "S -0.88 5.58 -1.28", "Pt 4.38 -1.52 -0.04", "S 4.47 2.58 -1.26", "Pt -4.38 1.52 0.04", "S -2.59 0.51 1.28", "S -4.33 -0.50 -1.22", "S -4.39 3.56 1.27", "Pt -0.87 -4.56 0.04", "Pt -2.59 -1.49 0.08", "S -0.86 -2.50 1.28", "S -2.60 -3.50 -1.22"], "deepest_minimum": ["Cr 2.28 -2.21 -0.94", "Pt -0.78 1.52 0.03", "Pt -2.60 4.54 0.06", "S -0.83 3.57 1.32", "S -2.59 2.51 -1.16", "Pt 0.08 -0.98 -0.45", "S 2.68 -2.56 1.21", "S 0.91 -3.89 -1.50", "Pt 2.53 1.55 -0.14", "S 4.28 0.50 1.16", "S 1.85 -0.14 -1.65", "Pt 0.89 4.59 0.05", "S 2.64 3.49 1.26", "S 0.81 2.64 -1.26", "S -0.86 5.60 -1.20", "Pt 4.51 -1.55 0.11", "S 4.45 2.55 -1.24", "Pt -4.33 1.50 0.07", "S -2.50 0.48 1.27", "S -4.32 -0.51 -1.21", "S -4.37 3.53 1.32", "Pt -0.83 -4.58 -0.02", "Pt -2.58 -1.55 0.07", "S -0.75 -2.47 1.12", "S -2.61 -3.55 -1.22"], "top_of_the_path": ["Cr 0.53 1.06 1.52", "Pt -0.93 1.17 -0.44", "Pt -2.62 4.53 0.04", "S -0.80 3.65 1.39", "S -2.70 2.57 -1.30", "Pt 0.85 -1.30 0.13", "S 2.61 -2.49 1.26", "S 0.86 -3.49 -1.18", "Pt 2.63 1.49 -0.06", "S 4.37 0.50 1.25", "S 2.59 -0.51 -1.22", "Pt 0.87 4.51 -0.05", "S 2.60 3.50 1.23", "S 0.87 2.43 -1.34", "S -0.89 5.55 -1.24", "Pt 4.38 -1.53 0.00", "S 4.46 2.58 -1.24", "Pt -4.40 1.54 -0.01", "S -2.53 0.52 1.09", "S -4.39 -0.50 -1.27", "S -4.40 3.54 1.28", "Pt -0.87 -4.51 0.07", "Pt -2.65 -1.50 0.03", "S -0.88 -2.41 1.28", "S -2.60 -3.53 -1.24"]}, "notes_on_the_results": {"doubts": ["The finer k-mesh moved r²SCAN+rVV10's barrier from 0.51 to 0.36 eV, so it probably depends on the cell's size too."]}, "run_times": ["relaxation with r²SCAN+rVV10 in our DFT code (3 atoms): 8 s on 8 vCPUs (AMD EPYC).", "starting structures, relaxed by the learned potential PET-MAD-S 1.6 (46 atoms): 41 s on 4 vCPUs (AMD EPYC).", "r²SCAN+rVV10 relaxations in our DFT code, with searches for lower electronic states, 37 runs (46 to 47 atoms): 76 to 1,712 s each on 16 vCPUs (AMD EPYC, AMD EPYC 9755, Intel Xeon, Intel Xeon 6975P-C).", "a search for resting places and paths, by the learned potential PET-MAD-S 1.6 (47 atoms): 653 s on 8 vCPUs (Intel Xeon).", "r²SCAN+rVV10 climbing elastic band in our DFT code, with a search for lower electronic states at its top, 12 runs (47 atoms): 758 to 5,339 s each on 16 vCPUs (AMD EPYC, AMD EPYC 9755, Intel Xeon).", "single points in our DFT code, with searches for lower electronic states, by r²SCAN+rVV10, rev-vdW-DF2, RPBE, 5 runs (1 to 47 atoms): 74 to 816 s each on 16 vCPUs (AMD EPYC, Intel Xeon).", "HSE06+rVV10 single point in our DFT code, started from r²SCAN+rVV10's, with searches for lower electronic states, 3 runs (47 atoms): 30 to 37 s each on one H100.", "single points in our DFT code, with searches for lower electronic states, by r²SCAN+rVV10 (46 atoms): 136 s on 16 vCPUs (AMD EPYC).", "HSE06+rVV10 single point in our DFT code, started from r²SCAN+rVV10's, with searches for lower electronic states, 2 runs (1 to 46 atoms): 19 to 42 s each on one H200.", "r²SCAN+rVV10 relaxation of the solid metal in our DFT code (2 atoms): 27 s on 8 vCPUs (AMD EPYC)."]}